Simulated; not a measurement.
{"formula": "C18H16Cl2N4O2S2", "space_group": "P-1", "property": "orbital make-up of the electronic states", "method": {"name": "r²SCAN+rVV10, with Löwdin's projections of the states", "program": "our DFT code", "known_error": "In our tests on 61 crystals, our DFT code and VASP agreed within 0.05 eV on a centre and 1 point on a share nine times in ten, but another choice of orbitals often changes a share by 10 to 60% of itself, and typically moves a centre by 0.1 eV, or by 0.3 for an early metal's d and 0.7 for a metal's p."}, "notes": ["Our DFT code projects the states on free atoms' orbitals, made orthogonal by Löwdin's method, and our own script averages over energy, so counts and shares are approximate.", "A shell's centre is the mean energy of the middle 80% of its filled states, over all its element's atoms, and its marks are the means around their 10% and 90% points. Its count includes its share of the bonds, so a formally empty shell has one too.", "Energies are from the valence-band top, and states are counted down to −12 eV. A shell may have gaps between its marks, so its centre is a mean and needn't be a level. Weight in a distant band can pull a mark far out, and the centre too.", "The shares of the highest filled and the lowest empty state are means over any states that are degenerate with them. Those within 0.3 eV can differ, since a flatter band nearby can outweigh that state.", "The rest of the states lies in shells that aren't named, such as most elements' outer s, or in no orbital, as between the atoms.", "The remaining notes are on the crystal's structure and ground state.", "In a crystal of molecules, the gap in r²SCAN+rVV10 was typically 35 to 45% narrower than by G₀W₀ in our tests."], "caution": "Some of these results are doubtful; see the notes after them.", "structure": {"cell": {"a": 5.954, "b": 8.637, "c": 8.967, "alpha": 89.29, "beta": 92.21, "gamma": 94.24}, "sites": [["C", "2i", 0.0138, 0.3044, 0.1186], ["C", "2i", 0.0455, 0.9322, 0.5452], ["C", "2i", 0.0515, 0.8015, 0.9924], ["C", "2i", 0.0565, 0.4804, 0.7155], ["C", "2i", 0.1414, 0.6008, 0.8239], ["C", "2i", 0.1969, 0.2955, 0.5367], ["C", "2i", 0.274, 0.811, 0.0468], ["C", "2i", 0.3645, 0.6133, 0.8791], ["C", "2i", 0.4303, 0.7176, 0.9915], ["H", "2i", 0.033, 0.0767, 0.3468], ["H", "2i", 0.0678, 0.1243, 0.9628], ["H", "2i", 0.1269, 0.7429, 0.4095], ["H", "2i", 0.1851, 0.3132, 0.1646], ["H", "2i", 0.2277, 0.9517, 0.562], ["H", "2i", 0.3655, 0.4916, 0.6173], ["H", "2i", 0.3991, 0.2749, 0.9619], ["H", "2i", 0.4873, 0.5391, 0.8383], ["O", "2i", 0.1421, 0.5696, 0.2908], ["N", "2i", -0.0014, 0.2133, 0.533], ["N", "2i", 0.2173, 0.4254, 0.6268], ["S", "2i", 0.4211, 0.2519, 0.4416], ["Cl", "2i", 0.3584, 0.9412, 0.1866]], "relaxed_in": "r²SCAN+rVV10", "starting_structure": "a measured one from the Crystallography Open Database"}, "values": {"filled_shells": {"C 2p": {"electrons_per_atom": 2.6, "centre_eV": -5.44, "lower_mark_eV": -9.9, "upper_mark_eV": -1.6}, "H 1s": {"electrons_per_atom": 0.6, "centre_eV": -6.37, "lower_mark_eV": -10.2, "upper_mark_eV": -3.5}, "O 2p": {"electrons_per_atom": 4.6, "centre_eV": -3.7, "lower_mark_eV": -7.1, "upper_mark_eV": -1.3}, "N 2p": {"electrons_per_atom": 3.6, "centre_eV": -5.95, "lower_mark_eV": -10.2, "upper_mark_eV": -1.2}, "S 3p": {"electrons_per_atom": 4.4, "centre_eV": -1.14, "lower_mark_eV": -4.7, "upper_mark_eV": -0.1}, "Cl 3p": {"electrons_per_atom": 5.0, "centre_eV": -3.52, "lower_mark_eV": -6.9, "upper_mark_eV": -1.7}}, "shares_within_0.3_eV_of_the_valence_band_top_percent": {"S 3p": 80, "N 2p": 9, "C 2p": 5, "O 2p": 2, "H 1s": 1, "Cl 3p": 1, "the rest": 3}, "shares_within_0.3_eV_of_the_conduction_band_bottom_percent": {"C 2p": 69, "O 2p": 13, "N 2p": 6, "S 3p": 5, "Cl 3p": 2, "H 1s": 1, "the rest": 4}, "shares_of_the_highest_filled_state_percent": {"S 3p": 90, "N 2p": 4, "C 2p": 2, "O 2p": 1, "H 1s": 1, "the rest": 2}, "shares_of_the_lowest_empty_state_percent": {"C 2p": 70, "O 2p": 13, "S 3p": 7, "N 2p": 4, "Cl 3p": 3, "H 1s": 1, "the rest": 4}}, "ground_state": {"method": "r²SCAN+rVV10", "program": "our DFT code", "energy_above_hull_meV_per_atom": 242, "magnetic_order": "none"}, "notes_on_the_results": {"notes": ["What a shell has below the lowest energy that is counted, as in the 2s bands of N, O and F, is left out, so its count can be short. That limit may run through a band here, so the marks and centres of H 1s and N 2p may depend on it.", "The remaining notes are on the crystal's structure and ground state.", "Its volume ends 6% smaller than in the measured structure from which it began. The calculation leaves out thermal and zero-point expansion."]}, "run_times": {"this_property": ["Our DFT code, r²SCAN+rVV10 single point with density of states (44 atoms, 45 k-points, 490-point k-mesh for the density of states): 2.1 min on 16 vCPUs (AMD EPYC)."]}}